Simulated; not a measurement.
{"formula": "CuInO2", "space_group": "R-3m", "property": "the electronic and static permittivities, Born charges and optical vibrations at Γ", "method": {"name": "the dielectric response, starting from the crystal as relaxed in PBE", "program": "our DFT code", "run_in": "PBE", "as_run": ["Our DFT code calculated the response to a field and the vibrations at Γ by perturbation theory in PBE, for the relaxed crystal."], "by_quantity": ["birefringence: PBE, of the electrons alone, at long wavelengths; in size", "refractive index: PBE, of the electrons alone, at long wavelengths"], "in_general": "Perturbation theory gives the electronic permittivity and, except in most magnets, the Born charges. Where it can't take the ground state's functional, another stands in. Harmonic vibrations give the ions' part. Against measurements, r²SCAN's electronic permittivity was typically 5% off (HSE06's 2%), at worst 31% high or 66% low, and the top frequency 3%. Across 120 crystals, r²SCAN's static permittivity was typically 4% off below 20, and 21% above. Our DFT code gives the electrons' response and force constants. A repeat uses VASP. Our own scripts take slopes where runs give only forces or Berry phases, impose symmetry and sum rules, find the modes, and apply Gonze and Lee's formulas.", "caveats": ["In our tests r²SCAN's ε∞ was 7% above measurement in GaAs, but 29% in Cu₂O, whose band edge has d states."]}, "notes": ["Our DFT code calculated the response to a field and the vibrations at Γ by perturbation theory in PBE, for the relaxed crystal."], "caution": "Some of these results are doubtful; see the notes after them.", "structure": {"cell": {"a": 3.359, "c": 17.469}, "sites": [["Cu", "3a", 0, 0, 0], ["In", "3b", 0, 0, 0.5], ["O", "6c", 0, 0, 0.1057]], "relaxed_in": "PBE", "starting_structure": "a measured one from the Crystallography Open Database"}, "values": {"electronic_permittivity": 5.57, "static_permittivity": 9.2, "refractive_index": 2.36, "birefringence": 0.174, "lowest_optical_vibration_at_Γ_in_cm⁻¹": 122, "highest_vibration_at_Γ_without_the_longitudinal_shift_in_cm⁻¹": 626, "highest_vibration_at_Γ_with_the_longitudinal_shift_in_cm⁻¹": 665}, "notes_on_the_results": {"notes": ["Electronic permittivity ε∞, with the ions held: 5.84 in the plane of a and b and 5.03 along c, with a mean of 5.57. Well below the gap and above the vibrations, the mean gives a refractive index of 2.360, and the birefringence is 0.174, with the lower index for a field along c. In PBE, whose gaps are usually too narrow, the least direct gap is only 0.59 eV, so the index and the figures that follow from it may be too large. In our tests r²SCAN's ε∞ was 7% above measurement in GaAs, but 29% in Cu₂O, whose band edge has d states.", "Born charges in e, as means over directions: Cu +0.62 (principal values +0.17, +0.17 and +1.52), In +3.25 (principal values +2.69, +3.54 and +3.54), O −1.94.", "Static permittivity, with the ions free and the cell held: 10.2 in the plane of a and b and 7.37 along c, with a mean of 9.23. Of the 3.66 that the ions add to the mean, 2.47 comes from the vibration at 351 cm⁻¹ (kinetic energy 84% O and 14% In), 0.50 from that at 582 cm⁻¹ (76% O and 22% Cu) and 0.41 from that at 122 cm⁻¹ (68% Cu and 31% In). The polar vibrations' mean frequency, weighted by what each adds and taken over inverse squares, is 262 cm⁻¹.", "Optical vibrations at Γ, without the longitudinal shift, in cm⁻¹: 122* (×2), 256*, 322 (×2), 351* (×2), 582*, 626. Those marked * are infrared-active. The lowest one's kinetic energy is 68% Cu and 31% In, and the highest one's 100% O. With the field that a long polar wave brings, the highest frequency in any direction is 665 cm⁻¹, and that vibration's kinetic energy is 80% O and 17% Cu."], "on_the_method": {"caveats": ["In PBE, whose gaps are usually too narrow, the least direct gap is only 0.59 eV, so the index and the figures that follow from it may be too large."]}}, "run_times": {"this_calculation": ["Our DFT code, PBE DFPT Γ-point phonons, permittivity and Born charges with their ground state (4 atoms, 864 k-points, 864-point k-mesh for the field's response in a reduced basis): 74 s on 16 vCPUs (Intel Xeon)."]}}